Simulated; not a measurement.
{"material": "A free film of polar orthorhombic (Pca2₁) Hf0.5Zr0.5O2 with (101) faces, 8 layers of cations thick, at its crystal's own lattice, with 1 × (O replaced by N on the polarisation's positive face and H⁺ added on its negative one) in the cell", "series": ["A free film of polar orthorhombic (Pca2₁) Hf0.5Zr0.5O2 with (101) faces, 8 layers of cations thick, at its crystal's own lattice. What changes is what cancels the polarisation's bound charge.", "A free film of a compound in the phase polar orthorhombic (Pca2₁) with (101) faces, 8 layers of cations thick, at its crystal's own lattice, with 1 × (O replaced by N on the polarisation's positive face and H⁺ added on its negative one) in the cell. What changes is the compound."], "method": "Plane-wave PAW DFT in VASP 6.6.1, with static nuclei and a 600 eV cutoff, on a neutral periodic film of Zr8Hf8O31HN with 14 Å of vacuum and a dipole correction. It was cut from the crystal's r²SCAN+rVV10 structure (indexed on a cell of 5.248, 5.039 and 5.061 Å at 90.0°, 90.2° and 90.0°), with a face of 5.039 × 7.304 Å at 90.0°. Hf and Zr fill alternate planes, which cross the film. Energies are on a 2×1 k-mesh that is shifted off Γ. Levels are on a 2×2 one with Γ, which can miss a band's edge, and so are HSE06's energies, as differences from r²SCAN+rVV10's. One-shot HSE06 is HSE06's energy and levels on r²SCAN+rVV10's orbitals, without self-consistency. There is no vibrational energy, substrate or electrode. The learned potential PET-MAD, with an electrostatic term of ours, relaxed 768 arrangements of a face on 1 cut of the crystal, with the inside held, and then 36 whole films. It also relaxed 2 starts made from the forms that like films take at another thickness or strain, in a smaller cell or in a like compound, or from its own with Hf and Zr exchanged. This film comes from such a start. With steps from PET-MAD, r²SCAN+rVV10 relaxed 8 structures, and this is the lowest that keeps the phase. The others ended +0.03, +0.25, +0.26, +0.33, +0.48, +0.48 and +0.52 eV from it. No larger cell was searched, and no other phase unless this film or a like one fell into it. Every atom was free, with no symmetry. The other functionals' values are single points on that structure and on its crystal's. By our own marks, a film keeps its phase if at most a twentieth of its middle layers' bonds break, as few are new, and as vectors they lie within 0.35 Å of the crystal's on average. A bond that moves by over 1.2 Å counts as broken.", "known_errors": ["We have no measured energy for this sort of ending.", "The crystals' ionisation energies in HSE06, one-shot or self-consistent, against 9 from photoemission on oxides and GaN: 7% off on average (our mark is 10%), and 3 are too large in size; the changes between them are 71% off (mark 50%), and 24 of 27 go the right way. This missed our marks.", "A search with twice the effort, from another seed, found a lower form, by over 0.02 J/m², in 3 of 34 films with an ending or moved ions that keep their phase. The largest gain was 0.09 J/m², or 8% of their mean surface energy.", "The records give the forms so found, but a film with no such start may have missed as much.", "With hydrogen on the faces, the levels depend on which of several nearly tied arrangements is lowest. In 33 of our first 94 watered films with several forms, those within 0.1 eV of each other differed by over 0.5 eV in the vacuum's step, and by up to 1.9 eV, or 30% of an ionisation energy.", "In PBEsol, Quantum ESPRESSO's energies for each area differ from VASP's by 1.1% on average, in 82 of our bare films.", "On average over the 306 of our bare Hf0.5Zr0.5O2 films that had both, one-shot HSE06 differs from self-consistent HSE06 by 0.2% in the energy for each area, +0.05 eV (+0.6%) in the ionisation energy and +0.13 eV (+2.4%) in the gap."], "doubts": ["Some of these results are doubtful; see the notes after them."], "thickness_at_the_crystal's_density_nm": 1.45, "r²SCAN+rVV10_phase": "Of the 81 bonds that its middle has as cut, it has broken 0, and it has made 0 new. As vectors they lie 0.08 Å from the crystal's. The coordination there is 6.7. So it keeps its phase.", "energies": {"about": "The film's energy over that of its crystal and the gases, for the area of its two faces, so it's their mean. The cell takes up 1 NH3 and gives off 1 H2O, as free molecules at 0 K.", "surface_energy_J_per_m2": {"r²SCAN+rVV10": 2.249, "r²SCAN": 2.002, "PBEsol": 1.866, "LDA": 2.12, "one-shot HSE06": 1.845, "HSE06": 1.84, "spread_as_percent_of_the_main_value": 18}, "the_compound's_usual_phase": "monoclinic (P2₁/c)", "the_film's_energy_over_that_phase's_crystal_and_the_gases_meV_per_cation": {"r²SCAN+rVV10": 684.4, "r²SCAN": 629.6, "PBEsol": 591.1, "LDA": 652.0, "one-shot HSE06": 595.9, "HSE06": 594.8}, "its_own_crystal's_part_of_that_meV_per_cation": {"r²SCAN+rVV10": 38.7, "r²SCAN": 54.6, "PBEsol": 55.2, "LDA": 43.3, "one-shot HSE06": 66.1, "HSE06": 66.5}, "energy_of_the_change_from_the_bare_film_eV": {"for": "each pair of charges", "r²SCAN+rVV10": 0.192, "r²SCAN": 0.237, "PBEsol": 0.158, "LDA": 0.295, "one-shot HSE06": 0.194, "HSE06": 0.203, "methods_agree_on_the_sign": "yes"}}, "r²SCAN+rVV10_stress": {"about": "The film's stress beyond its crystal's, as the mean of its two faces. It's positive where a face would shrink, and x is along the cell's first axis.", "surface_stress_N_per_m": {"xx": -0.32, "yy": 4.09, "xy": -0.33}}, "r²SCAN+rVV10_polarisation": {"the_crystal's_bound_charge_by_formal_charges": "0.87 e on each face of the cell (38 μC/cm²), positive on the bottom", "opposite_charge_of_the_moved_ions_e": 1, "cations'_mean_shift_against_the_anions_along_x_y_and_the_normal_A": {"in_the_crystal": [0.0, -0.211, -0.197], "in_the_film's_middle": [0.005, -0.209, -0.224]}, "about_that_shift": "The film's is the crystal's, plus the mean change in each middle cation's offset from the centre of the 8 anions that are its nearest in the unstrained crystal.", "that_shift_in_the_middle_along_the_crystal's_as_percent_of_it": 106}, "levels_eV": {"the_top's_vacuum_over_the_bottom's": {"r²SCAN+rVV10": -0.75, "r²SCAN": -0.76, "PBEsol": -0.7, "LDA": -0.69, "HSE06": -0.86}, "about_the_edges": "Against the vacuum beside each face. The film's own edges are its last filled and first empty levels, wherever in the film they lie. The crystal's edges are those of the bulk, placed by the mean potential at the middle layers' cations, so they leave out surface states and confinement.", "the_film's_own_edges": {"r²SCAN+rVV10": {"top": {"ionisation_energy": 5.64, "electron_affinity": 1.72}, "bottom": {"ionisation_energy": 6.4, "electron_affinity": 2.48}, "gap": 3.92}, "one-shot HSE06": {"top": {"ionisation_energy": 6.32, "electron_affinity": 1.33}, "bottom": {"ionisation_energy": 7.08, "electron_affinity": 2.08}, "gap": 5.0}, "HSE06": {"top": {"ionisation_energy": 6.17, "electron_affinity": 1.38}, "bottom": {"ionisation_energy": 7.02, "electron_affinity": 2.24}, "gap": 4.79}}, "the_crystal's_edges": {"r²SCAN+rVV10": {"top": {"ionisation_energy": 6.03, "electron_affinity": 1.53}, "bottom": {"ionisation_energy": 6.79, "electron_affinity": 2.29}, "gap": 4.5}, "one-shot HSE06": {"top": {"ionisation_energy": 6.78, "electron_affinity": 1.05}, "bottom": {"ionisation_energy": 7.53, "electron_affinity": 1.81}, "gap": 5.72}, "HSE06": {"top": {"ionisation_energy": 6.65, "electron_affinity": 1.02}, "bottom": {"ionisation_energy": 7.51, "electron_affinity": 1.88}, "gap": 5.63}}, "change_in_the_crystal's_ionisation_energy_from_the_bare_film_as_the_faces'_mean": {"r²SCAN+rVV10": -0.25, "one-shot HSE06": -0.25, "HSE06": -0.28, "methods_agree_on_the_sign": "yes"}}, "r²SCAN+rVV10_structure": {"about": "Coordinations are Hoppe's effective ones, with their weighted bond lengths. An anion's charge is Bader's, with its hydrogens'. A face's anions are those down to 1.2 Å under its outer layer of cations.", "space_group_within_0.05_A": "P1", "its_cut_leaves_two_like_faces": false, "the_crystal": {"coordination": 6.8, "bond_A": 2.139, "bader_charge_e": 2.67, "anions": ["4 O on 3 cations at 2.11 Å, -1.33 e", "4 O on 4 cations at 2.18 Å, -1.34 e"]}, "layers_of_cations_from_the_top": {"coordination": [5.0, 6.5, 6.8, 6.8, 6.7, 6.8, 6.1, 4.6], "bond_A": [2.071, 2.134, 2.138, 2.139, 2.138, 2.152, 2.131, 2.053], "bader_charge_e": [2.6, 2.67, 2.67, 2.67, 2.67, 2.65, 2.61, 2.53]}, "spacings_between_them_A": [1.631, 1.907, 1.789, 1.822, 1.843, 1.821, 1.692], "their_changes_from_the_crystal's_percent": [-10.3, 4.9, -1.6, 0.2, 1.4, 0.2, -6.9], "each_face's_anions_and_any_foreign_ones_inside": {"top": ["1 O on 2 cations at 1.98 Å, -1.25 e", "3 O on 3 cations at 2.15 Å, -1.32 e", "1 OH on 2 cations at 2.23 Å, -0.71 e"], "bottom": ["2 O on 2 cations at 2.02 Å, -1.28 e", "2 O on 3 cations at 2.13 Å, -1.33 e"], "inside": ["1 N on 4 cations at 2.15 Å, -1.65 e"]}, "cell_A": [[5.039, 0.0, 0.0], [0.0, 7.304, 0.0], [0.0, 0.0, 28.6]], "fractional_positions": {"H": "0.0941 0.9784 0.7549", "O": "0.9018 0.9789 0.7531; 0.5696 0.4685 0.7248; 0.0675 0.6045 0.7170; 0.4649 0.9961 0.7163; 0.0643 0.2283 0.6857; 0.4594 0.7274 0.6574; 0.9209 0.8566 0.6550; 0.5306 0.2504 0.6529; 0.9354 0.4923 0.6217; 0.5429 0.9878 0.5940; 0.0754 0.1142 0.5912; 0.4662 0.5071 0.5899; 0.0698 0.7527 0.5580; 0.4594 0.2466 0.5302; 0.9250 0.3738 0.5271; 0.5377 0.7663 0.5268; 0.9260 0.0138 0.4955; 0.5416 0.5039 0.4672; 0.0759 0.6336 0.4645; 0.4611 0.0273 0.4622; 0.0764 0.2708 0.4314; 0.4620 0.7654 0.4050; 0.9314 0.8960 0.4021; 0.5411 0.2862 0.3964; 0.9315 0.5293 0.3689; 0.0593 0.1600 0.3349; 0.4538 0.5569 0.3347; 0.0427 0.8095 0.3027; 0.8960 0.4613 0.2744; 0.4213 0.2898 0.2695; 0.4113 0.7980 0.2451", "Hf": "0.7150 0.2153 0.7157; 0.2574 0.4777 0.6641; 0.7308 0.7286 0.5953; 0.2676 0.9909 0.5320; 0.7329 0.2486 0.4673; 0.2678 0.5074 0.4060; 0.7447 0.7688 0.3467; 0.2881 0.0244 0.2815", "Zr": "0.7388 0.7423 0.7135; 0.2701 0.0001 0.6510; 0.7351 0.2651 0.5864; 0.2679 0.5211 0.5247; 0.7347 0.7826 0.4619; 0.2754 0.0467 0.3944; 0.7206 0.3083 0.3263; 0.2520 0.5687 0.2732", "N": "0.5411 0.0152 0.3335"}}, "notes_on_the_results": {"doubts": ["The bare film that its change counts from is only metastable, 0.21 J/m² over one that has left the phase, in r²SCAN+rVV10."]}, "run_times": ["a crystal's r²SCAN+rVV10 relaxation in VASP, with steps from PET-MAD, 2 runs (12 atoms): 255 to 281 s each on 16 vCPUs (AMD EPYC, Intel Xeon).", "a search of the faces with the learned potential PET-MAD, 5 runs (48 to 49 atoms): 270 to 408 s each on 16 vCPUs (AMD EPYC).", "a film's r²SCAN+rVV10 relaxation in VASP, with steps from PET-MAD, 13 runs (48 to 49 atoms): 386 to 1,364 s each on 16 vCPUs (AMD EPYC, Intel Xeon).", "relaxations with the learned potential PET-MAD, 6 runs (48 to 49 atoms): 29 to 87 s each on 8 vCPUs (AMD EPYC, Intel Xeon).", "a film's single points in VASP, in r²SCAN+rVV10, r²SCAN, PBEsol and the LDA, with Bader's charges by critic2, 2 runs (48 to 49 atoms): 865 to 1,227 s each on 16 vCPUs (AMD EPYC).", "a film's one-shot HSE06 single point in VASP, after one in r²SCAN+rVV10, 2 runs (48 to 49 atoms): 612 to 718 s each on 16 vCPUs (AMD EPYC).", "a film's HSE06 single point in VASP, after one in r²SCAN+rVV10, 2 runs (48 to 49 atoms): 5,408 to 7,417 s each on 32 vCPUs (AMD EPYC, Intel Xeon).", "a crystal's single points in VASP, in r²SCAN+rVV10, r²SCAN, PBEsol and the LDA, with Bader's charges by critic2 (12 atoms): 143 s on 8 vCPUs (Intel Xeon).", "a crystal's one-shot HSE06 single point in VASP, after one in r²SCAN+rVV10, 3 runs (12 atoms): 174 to 288 s each on 8 vCPUs (AMD EPYC).", "a crystal's HSE06 single point in VASP, after one in r²SCAN+rVV10, 3 runs (12 atoms): 929 to 1,161 s each on 32 vCPUs (AMD EPYC).", "a crystal's single points in VASP, in r²SCAN+rVV10, r²SCAN, PBEsol and the LDA, with Bader's charges by critic2, 2 runs (12 atoms): 169 to 322 s each on 16 vCPUs (AMD EPYC).", "a molecule's r²SCAN+rVV10 relaxation in VASP, and its single points in the other functionals, 2 runs (3 to 4 atoms): 344 to 457 s each on 16 vCPUs (AMD EPYC, Intel Xeon)."]}